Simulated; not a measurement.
{"formula": "C12H15CuN3O5", "space_group": "P-1", "property": "electric field gradients and quadrupole couplings", "method": {"name": "r²SCAN+rVV10", "program": "dft", "known_error": "In our tests on 74 crystals, none a known magnet or with a U, 83 quadrupole couplings lay typically 10% from the measured ones, but small ones can be far off, and in four salts with nearly degenerate d orbitals Fe's Mössbauer splittings were mostly 1.6 to 3 times too large."}, "notes": ["The gradients are for atoms at rest. Vzz is the tensor's principal value of largest size. A coupling is the size of eQVzz/h, for the isotope's tabulated quadrupole moment Q (Stone, IAEA, INDC(NDS)-0833, 2021). A site's number counts its element's sites in the structure's order.", "The gradients are those of the magnetic state, whose order, uneven filling of the orbitals or slight distortion can give a site a gradient or an asymmetry that the structure's symmetry forbids. Where it makes a site's atoms differ, the largest is given. An NQR line leaves out the hyperfine field of that order, which would split it.", "Our tests had no ²H, and no ¹⁴N in a molecule. Where water or a CH₃, NH₃ or NH₄ group turns, a measured coupling is an average, and can be far smaller.", "The remaining notes are on the crystal's structure and ground state.", "r²SCAN binds monovalent Cu in oxides too weakly against divalent Cu and the metal, by about 0.1 eV for each Cu atom in our test against measurement. So it makes Cu₂O unstable against CuO and Cu, though the real one is stable.", "Without a U, the gap in r²SCAN+rVV10 of a compound with moments on an open d shell can be several times too narrow.", "r²SCAN+rVV10 can choose the wrong magnetic order, or give one to a crystal that really has none."], "caution": "Some of these results are doubtful; see the notes after them.", "values": {"sites": {"N1": {"Vzz_1e21_V_per_m2": -7.18, "asymmetry": 0.02, "isotope": "14N", "quadrupole_coupling_size_MHz": 3.55, "highest_NQR_line_MHz": 2.68}, "N2": {"Vzz_1e21_V_per_m2": -8.45, "asymmetry": 0.31, "isotope": "14N", "quadrupole_coupling_size_MHz": 4.18, "highest_NQR_line_MHz": 3.46}, "N3": {"Vzz_1e21_V_per_m2": -5.77, "asymmetry": 0.38, "isotope": "14N", "quadrupole_coupling_size_MHz": 2.85, "highest_NQR_line_MHz": 2.41}, "H1": {"Vzz_1e21_V_per_m2": 2.73, "asymmetry": 0.07, "isotope": "2H", "quadrupole_coupling_size_MHz": 0.189, "highest_NQR_line_MHz": 0.145}, "H2": {"Vzz_1e21_V_per_m2": 2.72, "asymmetry": 0.03, "isotope": "2H", "quadrupole_coupling_size_MHz": 0.188, "highest_NQR_line_MHz": 0.142}, "H3": {"Vzz_1e21_V_per_m2": 2.82, "asymmetry": 0.08, "isotope": "2H", "quadrupole_coupling_size_MHz": 0.195, "highest_NQR_line_MHz": 0.15}, "H4": {"Vzz_1e21_V_per_m2": 2.74, "asymmetry": 0.02, "isotope": "2H", "quadrupole_coupling_size_MHz": 0.19, "highest_NQR_line_MHz": 0.143}, "H5": {"Vzz_1e21_V_per_m2": 3.3, "asymmetry": 0.16, "isotope": "2H", "quadrupole_coupling_size_MHz": 0.228, "highest_NQR_line_MHz": 0.18}, "H6": {"Vzz_1e21_V_per_m2": 2.9, "asymmetry": 0.03, "isotope": "2H", "quadrupole_coupling_size_MHz": 0.2, "highest_NQR_line_MHz": 0.152}, "H7": {"Vzz_1e21_V_per_m2": 2.85, "asymmetry": 0.03, "isotope": "2H", "quadrupole_coupling_size_MHz": 0.197, "highest_NQR_line_MHz": 0.149}, "H8": {"Vzz_1e21_V_per_m2": 2.81, "asymmetry": 0.04, "isotope": "2H", "quadrupole_coupling_size_MHz": 0.194, "highest_NQR_line_MHz": 0.147}, "H9": {"Vzz_1e21_V_per_m2": 2.82, "asymmetry": 0.03, "isotope": "2H", "quadrupole_coupling_size_MHz": 0.195, "highest_NQR_line_MHz": 0.148}, "H10": {"Vzz_1e21_V_per_m2": 2.78, "asymmetry": 0.03, "isotope": "2H", "quadrupole_coupling_size_MHz": 0.192, "highest_NQR_line_MHz": 0.146}, "H11": {"Vzz_1e21_V_per_m2": 2.82, "asymmetry": 0.04, "isotope": "2H", "quadrupole_coupling_size_MHz": 0.195, "highest_NQR_line_MHz": 0.148}, "H12": {"Vzz_1e21_V_per_m2": 2.79, "asymmetry": 0.07, "isotope": "2H", "quadrupole_coupling_size_MHz": 0.192, "highest_NQR_line_MHz": 0.148}, "H13": {"Vzz_1e21_V_per_m2": 2.78, "asymmetry": 0.19, "isotope": "2H", "quadrupole_coupling_size_MHz": 0.192, "highest_NQR_line_MHz": 0.153}, "H14": {"Vzz_1e21_V_per_m2": 2.58, "asymmetry": 0.03, "isotope": "2H", "quadrupole_coupling_size_MHz": 0.178, "highest_NQR_line_MHz": 0.135}, "H15": {"Vzz_1e21_V_per_m2": 2.77, "asymmetry": 0.03, "isotope": "2H", "quadrupole_coupling_size_MHz": 0.192, "highest_NQR_line_MHz": 0.145}, "Cu": {"Vzz_1e21_V_per_m2": -17.7, "asymmetry": 0.05, "Vzz_axis": "towards a neighbouring N", "isotope": "63Cu", "quadrupole_coupling_size_MHz": 94.0, "highest_NQR_line_MHz": 47.0}, "C1": {"Vzz_1e21_V_per_m2": 3.22, "asymmetry": 0.72}, "C2": {"Vzz_1e21_V_per_m2": 2.99, "asymmetry": 0.08}, "C3": {"Vzz_1e21_V_per_m2": 3.15, "asymmetry": 0.4}, "C4": {"Vzz_1e21_V_per_m2": 3.44, "asymmetry": 0.13}, "C5": {"Vzz_1e21_V_per_m2": -4.11, "asymmetry": 0.03}, "C6": {"Vzz_1e21_V_per_m2": 3.04, "asymmetry": 0.7}, "C7": {"Vzz_1e21_V_per_m2": 1.04, "asymmetry": 0.52}, "C8": {"Vzz_1e21_V_per_m2": 0.93, "asymmetry": 0.7}, "C9": {"Vzz_1e21_V_per_m2": 3.6, "asymmetry": 0.28}, "C10": {"Vzz_1e21_V_per_m2": 3.97, "asymmetry": 0.53}, "C11": {"Vzz_1e21_V_per_m2": 2.18, "asymmetry": 0.19}, "C12": {"Vzz_1e21_V_per_m2": 3.88, "asymmetry": 0.48}, "O1": {"Vzz_1e21_V_per_m2": 10.3, "asymmetry": 0.82, "isotope": "17O", "quadrupole_coupling_size_MHz": 6.38, "highest_NQR_line_MHz": 1.74}, "O2": {"Vzz_1e21_V_per_m2": 10.2, "asymmetry": 0.94, "isotope": "17O", "quadrupole_coupling_size_MHz": 6.3, "highest_NQR_line_MHz": 1.68}, "O3": {"Vzz_1e21_V_per_m2": -13.9, "asymmetry": 0.45, "isotope": "17O", "quadrupole_coupling_size_MHz": 8.6, "highest_NQR_line_MHz": 2.49}, "O4": {"Vzz_1e21_V_per_m2": 10.1, "asymmetry": 0.9, "isotope": "17O", "quadrupole_coupling_size_MHz": 6.26, "highest_NQR_line_MHz": 1.68}, "O5": {"Vzz_1e21_V_per_m2": 10.0, "asymmetry": 0.89, "isotope": "17O", "quadrupole_coupling_size_MHz": 6.19, "highest_NQR_line_MHz": 1.67}}}, "structure": {"cell": {"a": 7.025, "b": 7.889, "c": 13.331, "alpha": 89.6, "beta": 94.96, "gamma": 97.57}, "sites": [["N", "2i", 0.0313, 0.2085, 0.0692], ["N", "2i", 0.1679, 0.8045, 0.3198], ["N", "2i", 0.2685, 0.5474, 0.9456], ["H", "2i", 0.034, 0.0704, 0.6197], ["H", "2i", 0.0537, 0.364, 0.4868], ["H", "2i", 0.1027, 0.5356, 0.1223], ["H", "2i", 0.0237, 0.767, 0.6882], ["H", "2i", 0.156, 0.615, 0.9309], ["H", "2i", 0.2486, 0.4897, 0.5597], ["H", "2i", 0.2125, 0.8227, 0.7858], ["H", "2i", 0.2432, 0.4844, 0.4276], ["H", "2i", 0.2036, 0.633, 0.7139], ["H", "2i", 0.2934, 0.9148, 0.0757], ["H", "2i", 0.3025, 0.1846, 0.7474], ["H", "2i", 0.3525, 0.6691, 0.251], ["H", "2i", 0.3783, 0.5947, 0.998], ["H", "2i", 0.3847, 0.0526, 0.1788], ["H", "2i", 0.4423, 0.1098, 0.0542], ["Cu", "2i", 0.3829, 0.9298, 0.4306], ["C", "2i", 0.0116, 0.1567, 0.6793], ["C", "2i", 0.0644, 0.6225, 0.1775], ["C", "2i", 0.1217, 0.3343, 0.8226], ["C", "2i", 0.1598, 0.2211, 0.7496], ["C", "2i", 0.1635, 0.1361, 0.083], ["C", "2i", 0.2047, 0.6961, 0.2495], ["C", "2i", 0.2079, 0.4084, 0.4939], ["C", "2i", 0.1762, 0.7663, 0.7114], ["C", "2i", 0.2838, 0.4027, 0.8977], ["C", "2i", 0.3165, 0.2568, 0.4977], ["C", "2i", 0.3307, 0.048, 0.0993], ["C", "2i", 0.2973, 0.8582, 0.6351], ["O", "2i", 0.2568, 0.1374, 0.4353], ["O", "2i", 0.2403, 0.8314, 0.5435], ["O", "2i", 0.4258, 0.3241, 0.9122], ["O", "2i", 0.4597, 0.2584, 0.5623], ["O", "2i", 0.4483, 0.9544, 0.6675]], "relaxed_in": "r²SCAN+rVV10", "starting_structure": "a measured one from the Crystallography Open Database"}, "ground_state": {"method": "r²SCAN+rVV10", "program": "dft", "energy_above_hull_meV_per_atom": 187, "magnetic_order": "antiferromagnetic"}, "notes_on_the_results": {"notes": ["By Löwdin's projections, Cu's d orbitals hold 9.29 electrons, and dxy + dx²−y² − (dxz + dyz)/2 − dz² is −0.59, with z along the axis of Vzz. These counts move charge from anions to cations, so they compare only between sites with like neighbours, and to about 0.03 electron. A positive imbalance makes Vzz more positive, but uneven p orbitals, which aren't counted, often outweigh it.", "Where the asymmetry is near 1, Vzz's sign and axis say little.", "The remaining notes are on the crystal's structure and ground state.", "Its volume ends 6% smaller than in the measured structure from which it began. The calculation leaves out thermal and zero-point expansion."]}, "run_times": {"this_property": ["r²SCAN+rVV10 single point with electric field gradients (72 atoms, 60 k-points, spin-polarised): 2.0 min on 16 vCPUs (AMD EPYC).", "r²SCAN+rVV10 single point (72 atoms, 60 k-points, spin-polarised): 4.1 min on 16 vCPUs (AMD EPYC).", "Together these used 97 vCPU-minutes."]}}